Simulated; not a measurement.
{"material": "amorphous As₃₆Ge₁₁Se₅₃", "family": "selector and phase-change alloys", "design": {"base": "Se", "second": "Ge", "second_percent": 11, "third": "As", "third_percent": 36, "fourth": null, "fourth_percent": 0}, "nominal_atomic_percent": {"As": 36.0, "Ge": 11.0, "Se": 53.0}, "method": "One cell of this glass, which learned potentials quenched from the melt and DFT then relaxed. One cell's values scatter about the glass's. The melts were cooled under a load, which was chosen to bring six trial glasses near their measured densities. So fast a quench leaves more disorder than a real glass has, and the composition may really crystallise or unmix. VASP then calculated the cells in r²SCAN+rVV10 at one k-point, without spin. A cell counts as relaxed if no force is over 0.15 eV/Å. A learned potential proposes how the ions follow a strain or a field, and directions in which it slides are pinned. That can leave one cell's modulus a fifth too high. The moduli are Voigt's averages, an upper bound. Neighbours are counted within 0.4 Å of the sum of their covalent radii but not across four-membered rings, and their means are over the atoms. The mean bond length averages each kind of bond's median. The formation energy is from the elements' crystals and molecules, whose runs had their own cutoff and k-meshes, with no correction. The electrons' responses are plain r²SCAN's. The spectrum is of independent electrons on a finer mesh, with the empty bands raised by HSE06's shift. Tauc's line is fitted where α is 100,000 to 400,000 per cm. The index is at 1550 nm, from that spectrum alone. The index leaves out the defects' absorption, below the Tauc gap or under 0.25 eV in r²SCAN. A nearly gapless cell's index can be a fifth from the others'.", "check_against_measurements": {"summary": "Against measurements on chalcogenide films and glasses, this method's mean error, and its root-mean-square error in a change, were: density 3% low and 4% (32 cases, and 1 with no value); Young's modulus 14% low and 20% (32 cases); index 7% high and 11% (18 cases); dielectric constant κ 4% high and 24% (8 cases, and 2 with no value); Tauc gap 22% low and 29% (27 cases). Over amorphous materials of all sorts, they were 1% high and 2% for 50 bond lengths, and 1% high and 13% for 53 coordination numbers. Between like materials the Tauc gap did no better than predicting no change. There were too few cases to judge dielectric constant κ. No formation energy or thermal conductivity was compared.", "properties": {"density": {"bar": "met", "least_change_taken_as_resolved": "10%"}, "Young's modulus": {"bar": "missed, with an error in a change of 20%, against a bar of 13% and 44% for predicting no change", "least_change_taken_as_resolved": "22%"}, "refractive index": {"bar": "missed, with an error in a change of 11%, against a bar of 3.5% and 22% for predicting no change", "least_change_taken_as_resolved": "13%"}, "mean bond length": {"bar": "missed, with an error in a change of 2.7% among films, against a bar of 2% and 22% for predicting no change", "least_change_taken_as_resolved": "4%"}, "mean coordination number": {"bar": "missed, with an error in a change of 13% (15% among films), against a bar of 10% and 69% for predicting no change", "least_change_taken_as_resolved": "17%"}}, "failed": {"Tauc gap, between like materials": "an error in a change of 29%, against a bar of 9% and 24% for predicting no change"}}, "atoms_in_the_cell": {"As": 36, "Ge": 11, "Se": 53}, "density_g_per_cm3": 4.465, "youngs_modulus_gpa": 18.388, "mean_coordination": 2.58, "mean_bond_length_angstrom": 2.425, "formation_energy_ev_per_atom": -0.071, "static_dielectric_constant": 12.369, "refractive_index": 2.922, "tauc_gap_ev": 1.361, "bulk_modulus_gpa": 15.251, "shear_modulus_gpa": 7.077, "electronic_dielectric_constant": 8.261, "hse06_gap_between_levels_at_gamma_ev": 1.015, "failures": [], "structure_from_the_learned_potential": {"cubic_cell_side_angstrom": 14.222, "positions_angstrom": {"As": [[1.225, 13.994, 6.846], [7.365, 0.978, 1.977], [11.738, 8.282, 12.046], [2.58, 7.784, 3.669], [11.977, 10.398, 7.846], [4.289, 13.663, 1.09], [9.837, 12.569, 4.059], [3.088, 1.012, 7.921], [1.433, 9.32, 10.072], [0.159, 11.745, 0.781], [11.587, 5.45, 7.136], [0.205, 6.007, 0.001], [10.911, 9.49, 1.955], [12.917, 10.699, 2.806], [10.893, 3.335, 6.134], [5.501, 5.115, 0.462], [4.867, 5.773, 11.545], [12.208, 6.94, 9.981], [2.707, 9.366, 13.441], [8.38, 4.347, 2.968], [2.096, 13.429, 14.185], [10.11, 11.872, 6.482], [10.529, 10.077, 10.839], [10.162, 0.725, 14.121], [0.27, 9.819, 13.443], [10.985, 2.072, 9.877], [12.838, 6.288, 5.163], [7.604, 11.456, 9.111], [9.769, 7.219, 4.436], [8.091, 2.105, 14.106], [5.237, 6.397, 9.11], [13.852, 2.472, 8.238], [3.159, 8.79, 8.254], [2.543, 5.514, 4.617], [2.64, 4.541, 2.324], [4.985, 8.522, 3.893]], "Ge": [[2.484, 10.852, 5.504], [4.273, 1.553, 5.86], [8.546, 13.785, 9.02], [5.625, 11.29, 13.154], [4.943, 5.129, 4.894], [13.352, 0.969, 0.091], [5.583, 13.891, 10.523], [12.436, 4.099, 12.234], [3.576, 13.844, 3.479], [8.546, 8.694, 13.839], [4.451, 2.8, 12.037]], "Se": [[9.374, 6.191, 6.591], [9.493, 2.852, 8.142], [14.215, 8.225, 1.027], [5.219, 8.769, 9.491], [1.936, 3.099, 7.769], [5.868, 4.129, 2.8], [9.527, 7.3, 12.09], [5.234, 11.454, 1.283], [7.888, 11.053, 6.745], [6.668, 9.314, 12.433], [14.167, 0.175, 8.846], [9.183, 10.38, 3.379], [12.971, 2.162, 5.988], [6.056, 7.083, 5.553], [8.772, 2.097, 3.614], [6.359, 3.853, 11.131], [11.635, 1.832, 1.445], [5.695, 3.447, 6.375], [1.293, 8.816, 5.453], [11.765, 8.465, 5.118], [2.882, 4.428, 11.406], [8.83, 13.423, 1.241], [10.249, 8.992, 8.662], [3.506, 6.388, 0.979], [13.758, 2.114, 12.254], [12.247, 11.562, 9.907], [13.966, 8.107, 8.776], [4.821, 10.454, 5.296], [6.909, 13.172, 12.383], [12.141, 12.833, 3.523], [4.655, 2.831, 0.169], [5.397, 13.823, 5.023], [8.698, 4.294, 0.581], [7.865, 7.646, 1.516], [6.788, 1.188, 9.164], [1.755, 12.287, 3.774], [0.268, 4.819, 2.093], [13.81, 5.261, 10.708], [10.235, 3.698, 11.496], [5.26, 12.078, 9.016], [1.164, 0.979, 1.291], [1.891, 11.809, 7.609], [9.923, 14.16, 7.129], [11.291, 5.605, 3.435], [12.894, 12.937, 13.567], [2.719, 1.798, 4.067], [10.131, 10.506, 14.112], [2.984, 6.4, 8.289], [12.087, 5.454, 14.122], [9.904, 0.126, 10.878], [3.596, 0.646, 11.417], [3.452, 11.251, 12.126], [2.19, 7.728, 11.718]]}}, "structure_relaxed_by_dft": {"cubic_cell_side_angstrom": 14.189, "positions_angstrom": {"As": [[1.276, 14.172, 6.826], [7.045, 1.036, 1.914], [11.784, 8.284, 12.222], [2.658, 8.006, 3.641], [12.053, 10.258, 7.896], [4.218, 13.739, 1.055], [9.273, 12.329, 4.166], [2.953, 1.53, 7.848], [1.508, 9.281, 10.171], [0.28, 11.836, 0.911], [11.501, 5.246, 7.36], [0.163, 6.045, 0.046], [10.541, 9.271, 2.233], [12.353, 10.478, 3.255], [10.54, 3.365, 6.119], [5.659, 5.232, 0.366], [5.046, 5.702, 11.162], [12.313, 6.944, 10.115], [2.703, 9.367, 13.503], [8.455, 4.282, 2.753], [1.974, 13.443, 14.074], [10.097, 11.584, 6.451], [10.719, 10.19, 11.012], [9.886, 0.387, 14.167], [0.278, 9.857, 13.543], [10.859, 2.105, 9.75], [13.089, 5.753, 5.529], [7.66, 11.249, 9.286], [10.255, 7.119, 4.413], [7.89, 1.903, 13.931], [5.483, 6.414, 8.807], [13.557, 2.615, 7.964], [3.31, 8.952, 8.29], [2.726, 5.716, 4.538], [2.765, 4.71, 2.265], [5.082, 8.798, 3.774]], "Ge": [[2.602, 11.031, 5.578], [4.238, 1.809, 5.771], [8.597, 13.579, 9.041], [5.574, 11.28, 13.22], [5.132, 5.355, 4.758], [13.15, 0.872, 0.072], [5.617, 13.743, 10.481], [12.385, 4.041, 12.245], [3.571, 13.946, 3.441], [8.433, 8.597, 13.848], [4.539, 2.792, 11.81]], "Se": [[9.542, 6.458, 6.652], [9.212, 2.726, 8.108], [14.11, 8.227, 1.126], [5.421, 8.744, 9.424], [1.555, 3.354, 7.141], [5.96, 4.18, 2.647], [9.514, 7.419, 11.983], [5.129, 11.52, 1.368], [7.926, 10.734, 6.94], [6.444, 9.184, 12.609], [14.119, 0.434, 8.788], [8.618, 10.16, 3.434], [12.473, 1.958, 5.893], [6.352, 7.295, 5.227], [8.632, 2.035, 3.484], [6.55, 3.723, 10.984], [11.352, 1.686, 1.379], [5.772, 3.63, 6.272], [1.474, 8.947, 5.552], [12.368, 8.151, 5.074], [3.115, 4.324, 10.707], [8.382, 13.279, 1.382], [10.31, 8.978, 8.931], [3.704, 6.571, 0.989], [13.533, 1.955, 12.165], [12.442, 11.529, 9.861], [14.108, 8.002, 8.847], [4.934, 10.613, 5.335], [6.961, 13.046, 12.349], [11.444, 12.677, 3.268], [4.448, 3.002, 14.167], [5.334, 13.975, 5.066], [8.623, 4.093, 0.352], [7.752, 7.317, 1.448], [6.826, 1.009, 9.072], [1.796, 12.349, 3.79], [0.382, 4.996, 2.195], [13.876, 5.228, 10.854], [10.206, 3.785, 11.363], [5.306, 11.876, 9.033], [0.939, 0.933, 1.355], [2.014, 12.038, 7.679], [9.971, 13.875, 7.136], [11.536, 5.151, 3.772], [12.87, 12.795, 13.538], [2.697, 1.946, 3.948], [9.964, 10.385, 0.126], [3.205, 6.559, 8.032], [12.031, 5.329, 0.008], [9.925, 0.145, 10.872], [3.679, 0.599, 11.319], [3.394, 11.28, 12.182], [2.319, 7.694, 11.783]]}}, "run_times": ["melt and quench on a learned NEP in LAMMPS, and an anneal on PET-MAD-S 1.6, 6 runs (100 atoms): 1,006 to 1,145 s each on 4 vCPUs (AMD EPYC).", "r²SCAN+rVV10 relaxation in VASP, 6 runs (100 atoms): 427 to 1,272 s each on 16 vCPUs (AMD EPYC, Intel Xeon).", "r²SCAN response to a field in VASP, 4 runs (100 atoms): 1,973 to 3,527 s each on 16 vCPUs (AMD EPYC).", "r²SCAN+rVV10 force constants in VASP, 4 runs (100 atoms): 603 to 709 s each on 16 vCPUs (AMD EPYC, Intel Xeon).", "r²SCAN+rVV10 elastic constants in VASP, 6 runs (100 atoms): 716 to 1,679 s each on 16 vCPUs (AMD EPYC, Intel Xeon).", "HSE06 levels in VASP, 4 runs (100 atoms): 214 to 267 s each on 16 vCPUs (AMD EPYC, Intel Xeon).", "r²SCAN optical spectrum in VASP, 4 runs (100 atoms): 646 to 1,584 s each on 16 vCPUs (AMD EPYC, Intel Xeon)."]}